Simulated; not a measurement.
{"formula": "Zr5BN4", "space_group": "I4/m", "property": "orbital make-up of the electronic states", "method": {"name": "r²SCAN, with Löwdin's projections of the states", "program": "our DFT code", "known_error": "In our tests on 61 crystals, our DFT code and VASP agreed within 0.05 eV on a centre and 1 point on a share nine times in ten, but another choice of orbitals often changes a share by 10 to 60% of itself, and typically moves a centre by 0.1 eV, or by 0.3 for an early metal's d and 0.7 for a metal's p."}, "notes": ["Our DFT code projects the states on free atoms' orbitals, made orthogonal by Löwdin's method, and our own script averages over energy, so counts and shares are approximate.", "A shell's centre is the mean energy of the middle 80% of its filled states, over all its element's atoms, and its marks are the means around their 10% and 90% points. Its count includes its share of the bonds, so a formally empty shell has one too.", "What a shell has below the lowest energy that is counted, as in the 2s bands of N, O and F, is left out, so its count can be short.", "Energies are from the Fermi level, and states are counted down to −12 eV. A shell may have gaps between its marks, so its centre is a mean and needn't be a level. Weight in a distant band can pull a mark far out, and the centre too.", "Densities of states are of both spins, and are converged to about 5%, except beside narrow peaks and in dips. Those at the Fermi level are averaged over about 0.1 eV, so beside a steep edge they take in its tail.", "The rest of the states lies in shells that aren't named, such as most elements' outer s, or in no orbital, as between the atoms. Most metals' empty p shells aren't projected on, so their neighbours' counts and shares take in part of that weight."], "values": {"filled_shells": {"Zr 4d": {"electrons_per_atom": 2.5, "centre_eV": -3.95, "lower_mark_eV": -6.5, "upper_mark_eV": -0.9}, "B 2p": {"electrons_per_atom": 2.5, "centre_eV": -2.56, "lower_mark_eV": -4.6, "upper_mark_eV": -1.2}, "N 2p": {"electrons_per_atom": 4.1, "centre_eV": -4.96, "lower_mark_eV": -6.3, "upper_mark_eV": -3.4}}, "states_at_the_fermi_level_per_eV_per_atom": 0.26, "mean_states_per_eV_per_atom_in_ranges_from_the_fermi_level": {"−1.5 to 0 eV": 0.19, "−0.3 to 0 eV": 0.24, "0 to 0.3 eV": 0.3, "0 to 1.5 eV": 0.35}, "shares_at_the_fermi_level_percent": {"Zr 4d": 75, "N 2p": 15, "B 2p": 7, "the rest": 4}, "states_at_the_fermi_level_per_eV_per_atom_of_its_element": {"Zr 4d": 0.39, "B 2p": 0.17, "N 2p": 0.1}}, "structure": {"cell": {"a": 7.36, "c": 4.629}, "sites": [["Zr", "2a", 0, 0, 0], ["Zr", "8h", 0.1989, 0.4009, 0], ["B", "2b", 0, 0, 0.5], ["N", "8h", 0.1024, 0.6983, 0]], "relaxed_in": "r²SCAN", "starting_structure": "a calculated one from the Alexandria database"}, "ground_state": {"method": "r²SCAN", "program": "our DFT code", "energy_above_hull_meV_per_atom": 20, "magnetic_order": "none"}, "notes_on_the_results": {"notes": ["Within 1.5 eV of the Fermi level the density of states, per eV and atom and averaged over about 0.1 eV, is highest (0.45) at +1.45 eV. Within 1.5 eV of the Fermi level it is lowest (0.15) at −1.25 eV."]}, "run_times": {"this_property": ["Our DFT code, r²SCAN single point with density of states (10 atoms, 9×9×9 k-mesh, 17×17×17 k-mesh for the density of states): 26 s on 16 vCPUs (AMD EPYC)."]}}